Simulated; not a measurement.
{"formula": "Ba2Rh", "space_group": "C2/m", "property": "electric field gradients and quadrupole couplings", "method": {"name": "r²SCAN+rVV10", "program": "dft", "known_error": "These runs use the DFT code's usual PAW data, as the ground state did."}, "notes": ["The gradients are for atoms at rest. Vzz is the tensor's principal value of largest size. A coupling is the size of eQVzz/h, for the isotope's tabulated quadrupole moment Q (Stone, IAEA, INDC(NDS)-0833, 2021). A site's number counts its element's sites in the structure's order.", "The gradients are those of the magnetic state, whose order, uneven filling of the orbitals or slight distortion can give a site a gradient or an asymmetry that the structure's symmetry forbids. Where it makes a site's atoms differ, the largest is given. An NQR line leaves out the hyperfine field of that order, which would split it."], "caution": "Some of these results are doubtful; see the notes after them.", "values": {"sites": {"Ba1": {"Vzz_1e21_V_per_m2": 5.77, "asymmetry": 0.54, "Vzz_axis": "at 61° to its shortest bond (to Rh)", "isotope": "137Ba", "quadrupole_coupling_size_MHz": 32.9, "highest_NQR_line_MHz": 17.2}, "Ba2": {"Vzz_1e21_V_per_m2": 3.28, "asymmetry": 0.17, "Vzz_axis": "at 70° to its shortest bond (to Rh)", "isotope": "137Ba", "quadrupole_coupling_size_MHz": 18.7, "highest_NQR_line_MHz": 9.39}, "Rh": {"Vzz_1e21_V_per_m2": -6.03, "asymmetry": 0.32}}}, "structure": {"cell": {"a": 14.862, "b": 4.275, "c": 9.761, "beta": 131.83}, "sites": [["Ba", "4i", 0.0616, 0, 0.2536], ["Ba", "4i", 0.2989, 0, 0.2111], ["Rh", "4i", 0.4028, 0, 0.982]], "relaxed_in": "r²SCAN+rVV10", "starting_structure": "a calculated one from the Alexandria database"}, "ground_state": {"method": "r²SCAN+rVV10", "program": "dft", "energy_above_hull_meV_per_atom": 19, "magnetic_order": "ferromagnetic", "kind_of_order_is_decided_in_this_method": false}, "notes_on_the_results": {"notes": ["At Rh, a coarser mesh of k-points may change the gradient by up to a quarter, or by 0.04 × 10²¹ V/m² where it is small.", "The remaining notes are on the crystal's structure and ground state.", "The crystal's relaxation moved far from the starting structure.", "The magnetic order is undecided, since no order with opposed spins was tried. DFT often gives a metal weak moments that the real one lacks, so this one's may not be real."]}, "run_times": {"this_property": ["r²SCAN+rVV10 single point with electric field gradients (6 atoms, 1,800 k-points, spin-polarised): 3.9 min on 16 vCPUs (Intel Xeon).", "r²SCAN+rVV10 single point with electric field gradients on a coarser k-mesh as a check (6 atoms, 882 k-points, spin-polarised): 2.5 min on 16 vCPUs (Intel Xeon).", "Together these used 1.7 vCPU-hours."]}}